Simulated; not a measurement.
{"formula": "Rb2ZnO2", "space_group": "P2_1/c", "property": "relaxed structure and formation energy", "method": {"name": "r²SCAN", "program": "dft", "known_error": "On oxides and halides in our tests, it missed measured formation enthalpies by 0.07 eV per atom and volumes by 1% on average. Its competing phases and elements may have used any of our builds. Put on one zero, their energies agreed within 0.13 meV per atom in nine of ten, but about one magnetic run in fifty ended in another state."}, "notes": ["A learned potential took the relaxation's first steps, and DFT finished it. No distortion of lower symmetry was looked for, except any that an order of spins or orbitals brings, so the crystal may be unstable against one.", "The hull is built from a list of measured and predicted phases of these elements, in the same method. Most of those were relaxed by a learned potential and then loosely by DFT, which in a few left the potential's cell as it was.", "A label such as Rb1 counts that element's sites, in the structure's order.", "The formation energy is relative to bcc Rb, hcp Zn and O₂ molecules.", "The gap of an oxide of Zn, Cd, In or tetravalent Sn in r²SCAN is often half the real one."], "structure": {"cell": {"a": 9.543, "b": 6.313, "c": 15.943, "beta": 118.94}, "sites": [["Rb", "4e", 0.0652, 0.0652, 0.1198], ["Rb", "4e", 0.1809, 0.5842, 0.2609], ["Rb", "4e", 0.3583, 0.6778, 0.5273], ["Rb", "4e", 0.4191, 0.133, 0.663], ["Zn", "4e", 0.0873, 0.0528, 0.4597], ["Zn", "4e", 0.2572, 0.1254, 0.3693], ["O", "4e", 0.1164, 0.603, 0.8583], ["O", "4e", 0.1342, 0.6319, 0.0721], ["O", "4e", 0.2416, 0.2215, 0.9705], ["O", "4e", 0.358, 0.1909, 0.2999]], "relaxed_in": "r²SCAN", "before_relaxation": {"source": "a measured one from the Crystallography Open Database", "space_group": "P2_1/c", "cell": {"a": 9.558, "b": 6.335, "c": 15.909, "beta": 118.57}, "sites": [["Rb", "4e", 0.067, 0.0661, 0.1204], ["Rb", "4e", 0.181, 0.5842, 0.2653], ["Rb", "4e", 0.3576, 0.6742, 0.5282], ["Rb", "4e", 0.4212, 0.133, 0.6644], ["Zn", "4e", 0.0878, 0.0515, 0.4598], ["Zn", "4e", 0.2592, 0.1266, 0.3708], ["O", "4e", 0.1179, 0.6004, 0.8575], ["O", "4e", 0.1331, 0.6346, 0.0723], ["O", "4e", 0.2422, 0.2186, 0.9728], ["O", "4e", 0.3641, 0.1968, 0.3031]]}}, "values": {"formation_energy_eV_per_atom": -1.429, "energy_above_hull_meV_per_atom": 0, "cohesive_energy_eV_per_atom": 3.16, "band_gap_eV": 1.97, "gap_is_direct": true, "least_direct_gap_eV": 1.97, "density_g_per_cm3": 4.24, "volume_Å3_per_atom": 21.01, "magnetic_order": "none", "dimensions_of_bonding": 3, "is_polar": false, "nearest_neighbours_Å": {"Zn–O": 1.83, "Rb–O": 2.73}, "neighbours": {"Rb1": "8 O at 2.85 to 3.78 Å, 4 Zn at 3.38 to 3.59 Å and 5 Rb at 3.50 to 3.67 Å", "Rb2, Rb3 and Rb4": "4 O at 2.73 to 2.91 Å [RbO₄, with angles of 71 to 139°; more O from 3.65 Å]", "Zn1": "4 O (1 at 1.98, 2 at 2.00 and 1 at 2.02 Å) and 2 Zn at 2.63 and 2.68 Å [ZnO₄ tetrahedron, angles 92 to 120°]", "Zn2": "3 O (1 at 1.83, 1 at 1.92 and 1 at 1.95 Å) [distorted ZnO₃ trigonal plane]", "O1": "2 Zn at 1.92 and 2.02 Å (86° apart) and 4 Rb at 2.76 to 2.91 Å", "O2": "2 Zn at 1.98 and 2.00 Å (83° apart) and 5 Rb at 2.83 to 3.32 Å", "O3": "2 Zn at 1.95 and 2.00 Å (86° apart) and 5 Rb (3 at 2.73 to 3.14 and 2 at 3.65 Å)", "O4": "1 Zn at 1.83 Å and 5 Rb at 2.75 to 2.99 Å"}, "shortest_distances_of_other_pairs_Å": {"Rb–Zn": 3.2, "Rb–Rb": 3.47}, "lowest_mixture_of_other_formulas": [{"formula": "Rb4ZnO3", "space_group": "P-1", "share_of_atoms": 0.64, "formation_energy_eV_per_atom": -1.332, "structure_is_from": "our own calculations"}, {"formula": "Rb2Zn3O4", "space_group": "C2/c", "share_of_atoms": 0.36, "formation_energy_eV_per_atom": -1.559, "structure_is_from": "the Materials Project"}], "energy_above_that_mixture_meV_per_atom": -15}, "measured": ["Measured at an unlisted temperature: a = 9.558 Å, b = 6.335 Å, c = 15.909 Å and β = 118.57° (Angewandte Chemie (German Edition) 89, 498, 1977; COD 1528175). The relaxed volume is 0.6% smaller. In the measured cell, the relaxed fractional coordinates put every atom within 0.07 Å of its measured place.", "Measured: volume 21.15 Å³/atom (diffraction)."], "notes_on_the_results": {"notes": ["Through its 4 O, Zn1 shares edges with 2 Zn. Through its 3 O, Zn2 shares an edge with 1 Zn. That count leaves out Rb.", "Another structure of this formula, one built by analogy with a form of Rb₂MgO₂, in space group Ibam, lies 8 meV per atom above the crystal.", "The relaxed crystal is itself among the listed phases, one from the Materials Project, and the Materials Project or the COD lists a sample in its space group.", "No moments survive from a start with parallel spins.", "The band gap is direct, at Γ. The valence bands are as high at the zone-boundary point k = (0.5, 0, 0), to within 0.01 eV. Here k is in the reciprocal axes of the conventional cell."]}, "run_times": {"relaxation_and_ground_state": ["The learned potential PET-MAD, first guess at the structure, which DFT may not use (40 atoms): 14 s on 4 vCPUs (AMD EPYC).", "r²SCAN single point, 2 runs (40 atoms): 16 s (48 k-points) and 18 s (12 k-points, spin-polarised) on 16 vCPUs (AMD EPYC).", "r²SCAN relaxation (40 atoms, 12 k-points, 4 steps): 15 s on 16 vCPUs (AMD EPYC).", "r²SCAN single point with band energies, 2 runs (40 atoms, 12 k-points): 21 s (bands at 28 k-points) and 27 s (bands at 48 k-points) on 16 vCPUs (AMD EPYC).", "Together these used 27 vCPU-minutes."]}}